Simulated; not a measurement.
{"formula": "Ag3PSe4", "space_group": "Pmn2_1", "property": "doping limits", "method": {"name": "r²SCAN supercells of the charged native defects, at one k-point, corrected for their size, and set against HSE06's band edges", "program": "VASP 6.6.1, with our DFT code for the band edges and the permittivity, and pydefect 0.10.1 for the correction", "known_error": "Where two crystals' limits differed by 0.75 eV or more, the one with the lower value had reached the higher measured carrier density in 26 of 26 p-type pairs, mostly against three oxides, and 36 of 47 n-type ones, and in wide gaps the limits can be too hopeful by 0.7 eV or more."}, "notes": ["The limits are from vacancies of Ag, P and Se; the vacancy of a whole PSe₄ ion; interstitial Ag, P and Se; the antisites Se on Ag, Se on P, Ag on Se, P on Ag and P on Se. Net charges are in brackets, with any spin. With its electrons paired, each is taken at its usual charges, or, if it has none, at growing charges of both signs, up to one that is too great for it, and beyond 4 only as far as its ions' full charges lead. Unpaired electrons are tried where one of those states has a level for them. A listed state needn't be the defect's stable one anywhere in the gap, and at a high charge may include carriers that the host traps beside it. No molecular ion was calculated as an interstitial. The supercell has 48 atoms, and its images lie 9.9 Å apart. There, at one mean-value k-point, away from Γ, VASP relaxed 66 defect structures with PBEsol, and then, with r²SCAN, each defect's best at each charge that it held. A relaxation stops, often at its first step in the second functional, once it is predicted to gain under 4 meV more in the first or 8 meV in the second, and that gain is counted. One that runs out of steps may have up to 50 meV left. The size correction (after Kumagai and Oba) uses a static permittivity of 10.7 to 11.8 by axis.", "A limit is the Fermi level at which the first of these native defects costs nothing, and says nothing of whether a dopant dissolves or is shallow.", "The remaining notes are on the crystal's structure and ground state.", "r²SCAN puts Cu's and Ag's filled d levels too high, so such a compound's gap is typically 0.6 to 1.1 eV too narrow, and can close."], "caution": "The crystal's structure or ground state is in some doubt; see the notes after the results.", "values": {"host_band_gap_eV": 1.41, "p_type_limit_above_valence_band_eV": 0.0, "n_type_limit_below_conduction_band_eV": 0.67, "growth_for_these_limits": "the only one that competing phases leave"}, "structure": {"cell": {"a": 7.959, "b": 7.343, "c": 6.674}, "sites": [["Ag", "2a", 0, 0.1622, 0], ["Ag", "4b", 0.2045, 0.2793, 0.3778], ["P", "2a", 0, 0.7984, 0.4077], ["Se", "2a", 0, 0.0645, 0.5694], ["Se", "2a", 0, 0.8105, 0.0744], ["Se", "4b", 0.2252, 0.6372, 0.5032]], "relaxed_in": "r²SCAN", "starting_structure": "a calculated one from the Materials Project"}, "ground_state": {"method": "r²SCAN", "program": "our DFT code", "energy_above_hull_meV_per_atom": 2, "magnetic_order": "none"}, "notes_on_the_results": {"notes": ["Aligned by the mean electrostatic potential, HSE06's valence-band top lies 0.38 eV below r²SCAN's, and its conduction-band bottom 0.21 eV above r²SCAN's, whose gap is 0.82 eV with the supercell's settings. The chemical potentials are bounded by the crystal's competing phases, calculated in our DFT code with r²SCAN at 0 K. Any lower form of its own formula is ignored. These energies put the crystal 2 meV per atom above its competing phases of other formulas, which is within the functional's error, so it is taken as level with them, which narrows the chemical potentials' range or fixes them.", "p-type limit: 0.00 eV, counted from the valence-band top into the gap, and so inside the band. Only with the Fermi level there would interstitial Ag (+) cost nothing. By HSE06's edges that is too near the edge to tell whether p-type doping is hindered. This is with chemical potentials, counted from the elements at 0 K, of −0.26 eV for Ag, −0.52 eV for P and 0.00 eV for Se, in equilibrium with solid AgSe₂ (structure by analogy), solid Ag₂PSe₃ from the Materials Project and solid Ag₇PSe₆ from the Materials Project. The limit depends on how stable solid AgSe₂ really is, for which only a predicted structure was used.", "In that growth, with the Fermi level at the valence-band top, the formation energies, in the order in which the donors would pin it, are 0.00 eV for interstitial Ag (+), 0.57 eV for Se on Ag (+), 1.24 eV for P on Ag (2+), 1.91 eV for Se on Ag (3+), 1.27 eV for Se on Ag (2+, spin 1/2), 1.71 eV for the Se vacancy (2+), 1.01 eV for Ag on Se (+), 1.18 eV for Se on P (+), 2.38 eV for Se on P (2+, spin 1/2) and 1.42 eV for the Se vacancy (+, spin 1/2). Where a defect costs more at a greater charge, by these energies it never takes that charge with the Fermi level in the gap. For the PSe₄ vacancy (3+), interstitial P (5+) and P on Ag (+) there is only a rough estimate from PBEsol, by which each would pin the Fermi level later. Interstitial Ag (+) has 6 Se at 2.73 to 3.26 Å and 5 Ag at 2.83 to 3.33 Å.", "n-type limit: 0.67 eV, counted from the conduction-band bottom into the gap. With the Fermi level there, the Ag vacancy (−) costs nothing. This is in the same growth.", "In that growth, with the Fermi level at the conduction-band bottom, the formation energies, in the order in which the acceptors would pin it, are −0.67 eV for the Ag vacancy (−), 2.05 eV for the P vacancy (4−, spin 1/2), 3.01 eV for the P vacancy (5−), 1.31 eV for the Se vacancy (2−), 0.76 eV for P on Se (−), 1.47 eV for the Se vacancy (−, spin 1/2) and 1.90 eV for Ag on Se (−). Where a defect costs more at a greater charge, by these energies it never takes that charge with the Fermi level in the gap. For a lower form of the Se vacancy (2−), interstitial Se (2−), a lower form of Ag on Se (−) and Ag on Se (3−) there is only a rough estimate from PBEsol, by which each would pin the Fermi level later. Around the Ag vacancy (−), its 4 nearest Se (at first 2.60 to 2.77 Å away) move by up to 0.5 Å inwards, and its nearest Ag (at first 3.12 Å away) moves by under 0.05 Å on average.", "Ag on Se (3+), Ag on Se (2+), P on Ag (4+) and P on Ag (3+) are left out, since each doesn't hold that charge here, and takes electrons from the valence band or from distant atoms. Whether a defect holds a charge was tested only in PBEsol or r²SCAN, so a state that is left out might be held with the Fermi level between r²SCAN's band edge and HSE06's. The p-type limit lies beyond r²SCAN's own band edge, so such a state could pin the Fermi level sooner. A hole or an electron in a wide orbital that is made of a band's own states is taken to move with that band's edge from r²SCAN to HSE06. The formation energies above include that change, which is 0.76 eV for the Se vacancy (2+), 0.38 eV for the Se vacancy (+, spin 1/2), 0.76 eV for Se on Ag (3+), 0.38 eV for Se on Ag (2+, spin 1/2) and 1.13 eV for Se on P (2+, spin 1/2).", "The remaining notes are on the crystal's structure and ground state.", "The crystal's relaxation moved far from the starting structure."]}, "run_times": {"this_property": ["Our DFT code, r²SCAN single point (16 atoms, 36 k-points): 24 s on 4 vCPUs (AMD EPYC).", "Our DFT code, HSE06 single point with band energies (16 atoms, 54 k-points, bands at 1 k-point): 6.0 min on 16 vCPUs (Intel Xeon).", "Our DFT code, r²SCAN single point with band energies (16 atoms, 54 k-points, bands at 4 k-points): 28 s on 4 vCPUs (AMD EPYC).", "Our DFT code, r²SCAN DFPT Γ-point phonons, permittivity and Born charges with their ground state (16 atoms, 72 k-points, 252-point k-mesh for the density and further k-points of its own for the field's response): 6.7 min on 16 vCPUs (Intel Xeon).", "pydefect, finite-size charge corrections, 84 runs: 1 to 2 s each on 4 vCPUs, summing to 2.8 min.", "Its runs, timed or not, include those on the perfect crystal, and any on an element, but not those behind its hull of competing phases."]}}